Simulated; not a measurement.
{"formula": "Sc2Al", "space_group": "P6_3/mmc", "property": "shifts of the vibrations at Γ with pressure", "method": {"name": "harmonic modes at Γ, from force constants by displacements in r²SCAN, in cells with 2% less and more volume, with the shape and atoms relaxed, in the same magnetic order", "program": "The DFT code, with our own scripts for the modes and their slopes", "known_error": "In our only test on a metal, Sb, the slope was nearly twice the measured one, while in 14 insulators without moments, half of 62 measured slopes, all under 10 cm⁻¹ per GPa, were met within 0.4."}, "notes": ["A Grüneisen parameter is −d ln ν/d ln V, and a slope is that times the frequency over the bulk modulus, both at zero pressure and 0 K.", "In our tests, two codes' Grüneisen parameters differed by up to 0.15 for lines above 170 cm⁻¹, and mostly by up to 0.4 for those from 90 to 150, and none under 90 was compared. For a line near 90 cm⁻¹ that pressure softens fast, they were −5.9 and −4.4.", "In our tests on 20 non-magnetic metals in r²SCAN, 1.5 times the k-points along each axis changed the highest line's Grüneisen parameter by 3% or less in 18, and by 10 and 14% in the other two.", "The k-points can move a metal's low modes far: in our tests a denser mesh raised one by half in one metal, and made a large imaginary one real in another."], "caution": "Some of these results are doubtful; see the notes after them.", "structure": {"cell": {"a": 4.891, "c": 6.167}, "sites": [["Sc", "2a", 0, 0, 0], ["Sc", "2c", "1/3", "2/3", 0.25], ["Al", "2d", "1/3", "2/3", 0.75]], "relaxed_in": "r²SCAN", "starting_structure": "a calculated one from the Materials Project"}, "values": {"highest_mode_slope_cm-1_per_GPa": 5.7, "highest_mode_gruneisen_parameter": 1.35, "least_gruneisen_parameter_of_modes_from_50_cm-1": -0.2, "modes": [{"frequency_cm-1": 99, "symmetry": "B1g", "allowed_in": "neither Raman nor infrared", "gruneisen_parameter": -0.2, "slope_cm-1_per_GPa": -0.3, "kinetic_energy_and_motion": "Sc 69%, Al 31%"}, {"frequency_cm-1": 149, "symmetry": "E2g", "allowed_in": "Raman", "gruneisen_parameter": 1.3, "slope_cm-1_per_GPa": 2.6, "kinetic_energy_and_motion": "Sc 65%, Al 35%"}, {"frequency_cm-1": 176, "symmetry": "E2u", "allowed_in": "neither Raman nor infrared", "gruneisen_parameter": 1.26, "slope_cm-1_per_GPa": 3.0, "kinetic_energy_and_motion": "Sc 100%"}, {"frequency_cm-1": 190, "symmetry": "B2u", "allowed_in": "neither Raman nor infrared", "gruneisen_parameter": 1.51, "slope_cm-1_per_GPa": 3.9, "kinetic_energy_and_motion": "Sc 100%"}, {"frequency_cm-1": 207, "symmetry": "A2u", "allowed_in": "infrared", "gruneisen_parameter": 1.27, "slope_cm-1_per_GPa": 3.6, "kinetic_energy_and_motion": "Sc 61%, Al 39%"}, {"frequency_cm-1": 208, "symmetry": "E1u", "allowed_in": "infrared", "gruneisen_parameter": 1.72, "slope_cm-1_per_GPa": 4.9, "kinetic_energy_and_motion": "Sc 82%, Al 18%"}, {"frequency_cm-1": 227, "symmetry": "B1g", "allowed_in": "neither Raman nor infrared", "gruneisen_parameter": 1.91, "slope_cm-1_per_GPa": 5.9, "kinetic_energy_and_motion": "Al 69%, Sc 31%"}, {"frequency_cm-1": 230, "symmetry": "A2u", "allowed_in": "infrared", "gruneisen_parameter": 1.62, "slope_cm-1_per_GPa": 5.1, "kinetic_energy_and_motion": "Sc 63%, Al 37%"}, {"frequency_cm-1": 302, "symmetry": "E2g", "allowed_in": "Raman", "gruneisen_parameter": 1.35, "slope_cm-1_per_GPa": 5.6, "kinetic_energy_and_motion": "Al 65%, Sc 35%"}, {"frequency_cm-1": 308, "symmetry": "E1u", "allowed_in": "infrared", "gruneisen_parameter": 1.35, "slope_cm-1_per_GPa": 5.7, "kinetic_energy_and_motion": "Al 59%, Sc 41%"}], "bulk_modulus_GPa": 73, "percent_change_of_axes_for_1_percent_of_volume": {"a": 0.31, "c": 0.38}}, "ground_state": {"method": "r²SCAN", "program": "dft", "energy_above_hull_meV_per_atom": 0, "magnetic_order": "ferromagnetic", "kind_of_order_is_decided_in_this_method": false}, "notes_on_the_results": {"notes": ["If it's really a metal, free electrons largely hide the infrared lines.", "A separate calculation of its harmonic spectrum, by frozen waves, found no imaginary mode at its own wavevectors.", "The remaining notes are on the crystal's structure and ground state.", "The magnetic order is undecided, since the lowest states are too close to rank with confidence. DFT often gives a metal weak moments that the real one lacks, so this one's may not be real."]}, "run_times": {"this_property": ["r²SCAN relaxation in a fixed cell, 5 runs (6 atoms, 800 k-points, spin-polarised, 1 step): 7 to 10 s each on 16 vCPUs (AMD EPYC), summing to 43 s.", "r²SCAN finite-difference Γ-point phonons with their ground state, 3 runs (6 atoms, 800 k-points, spin-polarised): 69 s to 2.1 min each on 16 vCPUs (AMD EPYC), summing to 5.3 min.", "Together these used 96 vCPU-minutes."]}}